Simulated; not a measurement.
{"formula": "Y4C5", "space_group": "Pbam", "property": "barrier to an atom's migration", "of": {"atom": "Y", "mechanism": "vacancy", "path": "the easiest"}, "method": {"name": "r²SCAN in a supercell, on paths from nudged elastic bands in the learned potential PET-MAD", "program": "The DFT code, with UPET 0.3.1 and ASE 3.30 for the paths"}, "notes": ["The barrier is the least energy, above the lowest form of one isolated vacancy, at which the hops that were found join into an endless path. The energy to make the vacancy, its binding to other defects, and zero-point motion are left out.", "The supercell has 72 atoms and repeats every 9.9 Å, with the crystal's lattice held. The vacancy is neutral, since the crystal is a metal.", "The potential's own values and the size corrections come from structures that the learned potential PET-MAD relaxed and DFT didn't. The potential was trained on r²SCAN.", "Each energy has its own size correction, for the strain between the defect and its periodic copies, which the potential finds in a cell of 288 atoms.", "The limiting hop is that of DFT's path, and needn't be the one that sets the potential's own barrier.", "An element's sites are numbered in the order in which the structure lists them.", "Fixed settings of the search for hops, unless a run says otherwise: BFGS relaxes the defect's forms to 0.015 eV/Å or for 150 steps, whichever comes first. A band starts with 5 to 9 images between its ends, and has springs of 1 eV/Å² and the improved tangent. FIRE moves it to 0.3 eV/Å or for 25 steps, and then, with its top image climbing and looser limits for the others, to 0.04 eV/Å or for 80 steps. A band that passes a resting place is split there. A top image that hasn't settled is then moved on its own, by BFGS. A hop is given up if its ends relax to other places, if over 0.12 eV/Å is left on its top image, or if an atom jumps over 2.2 Å between images. In a larger cell BFGS relaxes each form and saddle to 0.01 eV/Å or for 110 steps, with a saddle kept from moving along its band. Any band still running 120 minutes into the search is stopped, and so is any relaxation at 180 minutes.", "Fixed settings of DFT's correction of a hop: it takes up to 10 quasi-Newton steps, which start from the potential's force constants and move no atom over 0.2 Å. They end once the next is predicted to change the energy by under 0.02 eV, or 0.06 after the last that is allowed, and that change is added. A saddle whose first forces reach 0.15 eV/Å (rms) is also tested by a step off it, if any step is left."], "caution": "Some of these results are doubtful; see the notes after them.", "structure": {"cell": {"a": 6.592, "b": 11.963, "c": 3.673}, "sites": [["Y", "4g", 0.1067, 0.1957, 0], ["Y", "4h", 0.2434, 0.9574, 0.5], ["C", "2a", 0, 0, 0], ["C", "4h", 0.0992, 0.656, 0.5], ["C", "4h", 0.1387, 0.7645, 0.5]], "relaxed_in": "r²SCAN", "starting_structure": "a calculated one from the Materials Project"}, "values": {"barrier_eV": 2.12, "path_crosses_the_crystal": "along c", "hops_calculated_in_DFT": [{"between": "Y1 and Y2", "length_Å": 3.51, "saddle_above_the_lowest_form_eV": 2.12}, {"between": "Y1 and Y2", "length_Å": 3.76, "saddle_above_the_lowest_form_eV": 2.28}, {"between": "Y2 and Y2", "length_Å": 3.67, "direction": "along c", "saddle_above_the_lowest_form_eV": 2.43}], "neighbours_of_the_moving_atom": {"at_the_limiting_saddle": "3 C at 2.25 to 2.61 Å, 2 more C at 2.72 to 2.97 Å and 3 Y at 3.06 to 3.36 Å", "nearest_other_atom_there": "C at 3.28 Å", "nearest_C_there_had_they_not_moved": "1.84 to 2.58 Å", "nearest_C_when_it_is_on_its_lattice_site": "5 at 2.41 to 2.71 Å"}, "size_correction_in_the_barrier_eV": 0.04, "by_the_learned_potential_alone": {"barrier_eV": 2.24, "energies_along_the_limiting_hop_without_size_correction_eV": [0.01, 0.47, 1.44, 2.05, 2.3, 1.94, 1.21, 0.63, 0.49], "limiting_hop_bows_by_Å": 0.2}}, "ground_state": {"method": "r²SCAN", "program": "dft", "energy_above_hull_meV_per_atom": 0, "magnetic_order": "none"}, "notes_on_the_results": {"notes": ["As the potential relaxes it, without DFT, the vacancy is lowest at Y1. It is 0.51 eV higher at Y2.", "On the potential's vacancy and saddle, r²SCAN found forces of 0.19 eV/Å (rms). Relaxing them in r²SCAN moved atoms by up to 0.11 Å. That took 3 steps for the vacancy and 1 step for the saddle.", "By the potential alone, on structures that it relaxed and with its size corrections, joining hops into one network in the bc plane takes 0.10 eV more than its own easiest path.", "Joining hops into one network in all three directions takes 2.47 eV, by a calculation that rests partly on structures which only the potential relaxed.", "In the supercell the potential has 2.26 eV for the saddle that limits its own easiest path, and on the same structures, with no atom moved, a second potential, PET-OMat, has 2.02 eV.", "The search follows a limited number of forms and hops, and can miss a lower path. Of 14 candidate hops, 7 were followed to a saddle."]}, "run_times": {"this_property": ["The learned potential PET-MAD, relaxations and nudged elastic bands for a vacancy's hops (71 atoms, at least 7 paths, minima and saddles relaxed again with 287 atoms): 5.7 min on 16 vCPUs (Intel Xeon).", "The learned potential PET-MAD, finite-difference Hessian to precondition DFT's steps, 4 runs (71 atoms): 70 to 80 s each on 4 vCPUs (AMD EPYC), summing to 5.0 min.", "r²SCAN single point, 15 runs (71 atoms, 60 k-points): 58 s to 1.9 min each on 16 vCPUs (AMD EPYC), summing to 23 min.", "Together these used 7.9 vCPU-hours."]}}